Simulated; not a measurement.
{"reaction": "SnCl(NMe2)3 → SnCl(NMe2)2 + NMe2", "what": "Loss of NMe2 from chlorotris(dimethylamido)tin as a radical, in the gas", "ligands": {"NMe2": "dimethylamido"}, "about": "Each species is calculated as one uncharged molecule in vacuum, in its lowest form found, whatever its form in a real solid, liquid or vapour. Molecules are chosen to fill series, and some have never been made.", "series": ["Loss of NMe2 from MCl(NMe2)3 as a radical, in the gas", "Loss of X from SnClX3 as a radical, in the gas", "Loss of NMe2 from Sn(NMe2)3Z as a radical, in the gas", "Loss of NMe2 from Sn(NMe2)ₙCl₄₋ₙ as a radical, in the gas"], "method": {"program": "The DFT code, in Gaussian basis sets, with all electrons and scalar relativity (X2C).", "structures": "Shapes, conformers and spins were searched with the learned potential OrbMol-v2. The lowest few of each spin were then relaxed in PBE0-D3(BJ), which also gave the harmonic vibrations. That used x2c-TZVPPall on C and H, and the energies' basis on other atoms.", "energies": "Single points on those structures, each with a search for lower electronic states, in x2c-TZVPPall (quadruple zeta from K on) with added diffuse functions, and with no counterpoise correction. Open shells are unrestricted, and so is a singlet where that lowers it. Each species has the spin that is lowest in ωB97M-V, which is the main method. ωB97M(2) is a double hybrid.", "CCSD(T)": "On restricted Hartree–Fock orbitals, in x2c-TZVPPall, plus MP2's change on going to x2c-QZVPPall with added diffuse functions. Hf to Hg instead have cc-pwCVTZ-PP and cc-pwCVQZ-PP, with core potentials. The valence is correlated, with any shells just under it, and the rest is frozen. It isn't extrapolated to a complete basis. Where CCSD(T)'s reference wasn't Hartree–Fock's lowest determinant, both runs of MP2 kept that reference, by maximum overlap. ", "thermal_terms": "An ideal gas at 1 bar, of rigid rotors with PBE0-D3(BJ)'s unscaled harmonic vibrations. The entropy of modes under about 100 cm⁻¹ is damped by Grimme's formula. Only one conformer counts, so entropies and free energies of floppy molecules are rough. All the methods share these terms, and the spin–orbit shift.", "charges_and_bond_orders": "Intrinsic charges and spin populations come from the DFT code's own form of intrinsic atomic orbitals, and bond orders are Wiberg–Mayer indices in similar orbitals.", "spin_orbit_coupling": "Its shift is that of self-consistent two-component PBE0, in a triple-zeta basis with spin–orbit core potentials on heavy atoms. A light degenerate radical has its first-order lowering instead, and a free F, Cl or Br atom has its hydride's shift plus that lowering (an atom's from the DFT code's built-in PBE atom)."}, "check_against_measurements": "This reaction counts as unchecked, as the check had too few cases like it. On 36 measured main-group bond enthalpies (nearly all to H, halogens or alkyls, and none of them to Ga or In), ωB97M-V is off by a mean of 10 kJ/mol (3.1%), and passes the marks that were set beforehand.", "check_of_the_search": "Of 139 random reactions that were searched again, with 2.5 times the effort and other random starts, 0 of 263 species and 2 of 32 saddles came out over 4 kJ/mol lower. The largest fall in a barrier was 41 kJ/mol (13%). The reaction enthalpies moved by a mean of 0.1 kJ/mol (0.04%). That leaves out 1 whose repeat hadn't ended.", "doubts": ["Some of these results are doubtful; see the notes after them."], "products_less_reactants": {"enthalpy_at_298_K_kJ_per_mol": {"ωB97M-V": 236.3, "PBE0-D3(BJ)": 208.2, "r²SCAN-D4": 179.4, "ωB97M(2)": 243.9, "CCSD(T)": 240.3}, "agreement": "The 5 values agree on its sign. They span 65 kJ/mol, or 27% of ωB97M-V's.", "its_parts_kJ_per_mol": {"ωB97M-V electronic energy": 250.6, "spin–orbit shift": -0.1, "PBE0-D3(BJ) zero-point energy": -16.3, "heating to 298 K": 2.2}, "PBE0-D3(BJ)_entropy_at_298_K_J_per_mol_K": 211, "ωB97M-V_Gibbs_energy_at_1_bar_kJ_per_mol": {"298 K": 174, "500 K": 129, "700 K": 86}, "D3(BJ)_dispersion's_part_of_PBE0's_value_kJ_per_mol": 19.7}, "the_broken_bond_in_PBE0-D3(BJ)": {"ligand": "NMe2", "distances_Å": {"Sn–N": 2.006}, "bond_order": 0.82, "relaxed_force_constant_N_per_m": 272, "ligand's_intrinsic_charge_e": -0.33, "ligand's_Bader_charge_e": -0.5, "electronic_energy_to_part_the_unrelaxed_fragments_kJ_per_mol": 261, "their_relaxation_afterwards_kJ_per_mol": {"the rest": -38, "the ligand": -2}}, "ceilings_on_the_rate": {"method": "A rough ceiling, as no path was searched: the equilibrium constant, times the rate at which the two products would rejoin if every collision of hard spheres 5 Å across did so, and at most kT/h. A barrier to rejoining, a change of spin or the need to line up makes the real rate lower, perhaps by powers of ten. It's the forward rate alone, in the high-pressure limit, so a small molecule at a reactor's pressure can be far slower, and a surface far faster. The rates aren't checked against measurements, and an error of 10 kJ/mol changes one 8-fold at 300 °C. The methods share their entropies, whose error can be tenfold too, and isn't in the spread.", "200 °C": {"log10_of_the_rate_per_s": {"ωB97M-V": -5.1, "PBE0-D3(BJ)": -2.0, "r²SCAN-D4": 1.1, "ωB97M(2)": -6.0, "CCSD(T)": -5.6}, "spread_across_methods_in_powers_of_ten": 7.1, "in_ωB97M-V": {"set_by": "the products' parting", "ΔH_kJ_per_mol": 235, "log10_of_the_prefactor_of_exp(−ΔH/RT)_per_s": 20.8}}, "300 °C": {"log10_of_the_rate_per_s": {"ωB97M-V": -0.6, "PBE0-D3(BJ)": 2.0, "r²SCAN-D4": 4.6, "ωB97M(2)": -1.3, "CCSD(T)": -1.0}, "spread_across_methods_in_powers_of_ten": 5.9, "in_ωB97M-V": {"set_by": "the products' parting", "ΔH_kJ_per_mol": 234, "log10_of_the_prefactor_of_exp(−ΔH/RT)_per_s": 20.8}}, "400 °C": {"log10_of_the_rate_per_s": {"ωB97M-V": 2.6, "PBE0-D3(BJ)": 4.8, "r²SCAN-D4": 7.0, "ωB97M(2)": 2.0, "CCSD(T)": 2.3}, "spread_across_methods_in_powers_of_ten": 5.0, "in_ωB97M-V": {"set_by": "the products' parting", "ΔH_kJ_per_mol": 233, "log10_of_the_prefactor_of_exp(−ΔH/RT)_per_s": 20.7}}}, "species": [{"species": "SnCl(NMe2)3", "name": "chlorotris(dimethylamido)tin", "formula": "C6H18ClN3Sn", "spin": "singlet", "starts_relaxed": {"by the learned potential": 32, "by DFT, until clearly higher": 3}, "in_PBE0-D3(BJ)": {"bonds_to_the_centre": [{"ligand": "Cl", "count": 1, "distances_Å": {"Sn–Cl": 2.371}, "bond_order": 0.71, "relaxed_force_constant_N_per_m": 177, "ligand's_intrinsic_charge_e": -0.44}, {"ligand": "NMe2", "count": 3, "distances_Å": {"Sn–N": 2.006}, "bond_order": 0.82, "relaxed_force_constant_N_per_m": 272, "ligand's_intrinsic_charge_e": -0.33}], "angles_degrees": {"Cl–Sn–N": [109], "N–Sn–N": [110]}, "centre's_charge_e": {"intrinsic": 1.43, "Bader": 2.12}, "dipole_moment_D": 1.81, "highest_filled_level_eV": -6.42, "orbital_gap_eV": 5.61, "zero_point_energy_kJ_per_mol": 647.2, "entropy_at_298_K_J_per_mol_K": 551, "strongest_harmonic_infrared_bands_[cm⁻¹,km/mol]": [[985, 294], [1230, 174], [2965, 280], [2979, 254], [3028, 232]], "atoms_Å": "Sn 0.000 0.000 0.000; Cl 0.737 -1.397 1.768; C -2.736 -0.688 -0.951; N -1.334 -0.996 -1.119; C -1.093 -2.400 -1.363; H -3.210 -1.259 -0.138; H -2.871 0.375 -0.746; H -3.280 -0.922 -1.874; H -1.614 -2.711 -2.277; H -0.028 -2.593 -1.512; H -1.437 -3.048 -0.545; C -1.672 1.485 1.952; N -0.855 1.643 0.771; C -0.099 2.874 0.773; H -2.249 0.559 1.907; H -2.386 2.314 2.022; H -1.089 1.467 2.885; H -0.785 3.730 0.772; H 0.555 2.980 1.652; H 0.520 2.944 -0.124; C 2.820 0.807 -0.457; N 1.573 0.522 -1.130; C 1.760 -0.144 -2.398; H 3.441 1.456 -1.086; H 2.644 1.333 0.484; H 3.406 -0.095 -0.228; H 0.795 -0.361 -2.862; H 2.319 0.508 -3.080; H 2.322 -1.087 -2.314"}}, {"species": "SnCl(NMe2)2", "name": "chlorobis(dimethylamido)tin", "formula": "C4H12ClN2Sn", "spin": "doublet", "⟨S²⟩_in_ωB97M-V": 0.769, "starts_relaxed": {"by the learned potential": 32, "by DFT, until clearly higher": 2}, "in_PBE0-D3(BJ)": {"bonds_to_the_centre": [{"ligand": "Cl", "count": 1, "distances_Å": {"Sn–Cl": 2.39}, "bond_order": 0.79, "relaxed_force_constant_N_per_m": 162, "ligand's_intrinsic_charge_e": -0.43}, {"ligand": "NMe2", "count": 1, "distances_Å": {"Sn–N": 2.072}, "bond_order": 0.84, "relaxed_force_constant_N_per_m": 170, "ligand's_intrinsic_charge_e": -0.26}, {"ligand": "NMe2", "count": 1, "distances_Å": {"Sn–N": 2.096}, "bond_order": 0.84, "relaxed_force_constant_N_per_m": 124, "ligand's_intrinsic_charge_e": -0.16}], "angles_degrees": {"Cl–Sn–N": [97, 103], "N–Sn–N": [100]}, "centre's_charge_e": {"intrinsic": 0.85, "Bader": 1.38}, "centre's_intrinsic_spin_population": 0.28, "dipole_moment_D": 3.61, "highest_filled_level_eV": -5.94, "orbital_gap_eV": 2.42, "zero_point_energy_kJ_per_mol": 428.2, "entropy_at_298_K_J_per_mol_K": 482, "strongest_harmonic_infrared_bands_[cm⁻¹,km/mol]": [[1242, 93], [1442, 114], [2971, 496], [2980, 162], [3015, 66]], "atoms_Å": "Sn 0.000 0.000 0.000; Cl -1.226 -1.907 0.757; C 0.963 -0.134 2.919; N 0.938 0.668 1.723; C 2.133 1.460 1.568; H 0.986 0.523 3.800; H 1.846 -0.786 2.980; H 0.072 -0.757 2.986; H 3.055 0.861 1.570; H 2.108 2.031 0.636; H 2.214 2.178 2.395; C -2.698 1.058 -0.983; N -1.618 1.331 -0.072; C -1.350 2.736 0.090; H -2.856 -0.017 -1.074; H -2.540 1.481 -1.985; H -3.621 1.501 -0.588; H -0.553 2.885 0.821; H -2.254 3.232 0.466; H -1.074 3.241 -0.846"}}, {"species": "NMe2", "name": "dimethylaminyl radical", "formula": "C2H6N", "smiles": "C[N]C", "spin": "doublet", "⟨S²⟩_in_ωB97M-V": 0.754}], "notes_on_the_results": {"doubts": ["The DFT code warned of SnCl(NMe2)2 in CCSD(T) (reference not lowest), so that method's value is less sure."]}, "run_times": ["search over shapes, conformers and spins, with the learned potential OrbMol-v2, 3 runs (9 to 29 atoms): 11 to 278 s each on 4 vCPUs (AMD EPYC).", "PBE0-D3(BJ) relaxations and vibrations, in the DFT code (29 atoms): 472 s on 16 vCPUs (AMD EPYC).", "single points in four functionals, with PBE0's charges and bond orders, in the DFT code (29 atoms): 173 s on 16 vCPUs (AMD EPYC).", "PBE0-D3(BJ) relaxations and vibrations, in the DFT code (20 atoms): 460 s on 8 vCPUs (AMD EPYC).", "single points in four functionals, with PBE0's charges and bond orders, in the DFT code (20 atoms): 150 s on 8 vCPUs (AMD EPYC).", "PBE0-D3(BJ) relaxations and vibrations, in the DFT code (9 atoms): 16 s on 4 vCPUs (AMD EPYC).", "single points in four functionals, with PBE0's charges and bond orders, in the DFT code (9 atoms): 31 s on 4 vCPUs (AMD EPYC).", "PBE0 single points without and with spin–orbit coupling, in the DFT code, 2 runs (20 to 29 atoms): 39 to 113 s each on 8 vCPUs (AMD EPYC).", "CCSD(T) in a triple-zeta basis, and MP2 in a quadruple-zeta one, in the DFT code (29 atoms): 51 s on one H200.", "CCSD(T) in a triple-zeta basis, and MP2 in a quadruple-zeta one, in the DFT code, 2 runs (20 atoms): 114 to 116 s each on one H100.", "PBE0 single points without and with spin–orbit coupling, in the DFT code (9 atoms): 23 s on 4 vCPUs (AMD EPYC).", "CCSD(T) in a triple-zeta basis, and MP2 in a quadruple-zeta one, in the DFT code (9 atoms): 28 s on 8 vCPUs (AMD EPYC).", "PBE0-D3(BJ) single points of the two unrelaxed fragments, in the DFT code (20 atoms): 12 s on 8 vCPUs (AMD EPYC)."]}